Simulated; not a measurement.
{"step": "HCOOH* → COOH* + H*", "covered_by": "O*, 12 in the cell, or 10.7 a nm²", "face": "Mo(110)", "about": "Part of a network of reactions for the thermal atomic layer deposition of Mo on itself. The slab was cut from the crystal at rev-vdW-DF2's lattice (a = 3.149 Å), and is 6.7 Å thick, with its lowest 50% of atoms held. In rev-vdW-DF2's tests of this slab with Cl, CO and an adatom, a finer k-mesh than the energies' moved an energy of adsorption by up to 0.03 eV (1.5%), a wider cell (where the site was the same) by 0.02 eV (0.8%), and more held layers by 0.02 eV (0.9%), where the percentages are of those energies' mean size. ", "method": "Plane-wave PAW DFT in our DFT code. rev-vdW-DF2 made the structures and vibrations, from starts that learned potentials proposed, and r²SCAN+rVV10, optB88-vdW and RPBE are single points on those structures. optB88-vdW is close kin to rev-vdW-DF2, so their agreement shows little. RPBE has no dispersion, so it binds large fragments too weakly, to the slab and to each other. A star marks what is adsorbed. Energies are electronic, with no zero-point energy unless they say so. PET-MAD ran with D3 dispersion. The slab is Mo64, with its lowest 32 atoms held, in a cell of 1.12 nm² by 22.5 Å, with a dipole correction. Its k-mesh is 2×2 shifted for structures and 3×3 for energies, which are extrapolated from a Gaussian smearing of 0.2 eV. Each energy had a search for lower electronic states. rev-vdW-DF2's also tested for a magnet, and the other methods have spin only where it found one. In a bond or a structure the slab's atoms are marked (s) and the layer's (l), and z is from the slab's highest atom under the layer alone. Atoms count as bonded within 1.22 times the sum of their covalent radii plus 0.1 Å, and hollows of different stacking aren't told apart. Wavenumbers are with the slab held still, so by the reduced mass the stretch of a bond to one of its atoms is too low, by up to about half where that atom is much the lighter. The layer is held still too, so the stretch of a heavy atom's bond to one of its light atoms can be several times too low. The layer's copies are spectators, and whatever the equation names is added to them. Every structure has that same count, which stay whole on the slab but are arranged anew, and its energy is taken against the layer alone, as its own search arranged it, which needn't be the lowest way. What is added can squeeze the spectators into the rest of a small cell, which can cost more than on a wide face at this coverage. Only a metal atom that is added, bare or in a complex, may bond to spectators, and not if one of its ligands is their like. Any other bond to one counts as another species, and so as another step. Whether such a layer would form, or last at a process's temperature, isn't tested here. Each reactant and product is at its lowest found, in a cell of its own with the whole layer.", "the_layer_alone_in_rev-vdW-DF2": {"copies_by_their_bonds": {"O to 3 Mo": 11, "O to 4 Mo": 1}}, "search": "The learned potential PET-MAD began 18 scans and 40 guesses with the bonds half made, tried tops in 96 further arrangements of the spectators, and refined the lowest. Another search began from a low pose of HCOOH* that DFT had relaxed, and DFT also tried pulling that apart. DFT tried only the lowest few paths, and a lower one may exist. Moves between sites, of the spectators too, are taken to be faster than the step.", "known_errors": ["Against 15 barriers of small molecules on Ru, Rh, Ir and NiAl, derived from measurements (three are those of functionals that match molecular beams, one of them RPBE), the mean absolute error was 0.41 eV (46% of the mean size) in rev-vdW-DF2, 0.50 (55%) in r²SCAN+rVV10, 0.35 (39%) in optB88-vdW and 0.16 (18%) in RPBE. On average rev-vdW-DF2 put the 7 from the gas 0.56 eV (77%) too low, the 5 splittings on the surface 0.29 eV (31%) too low and the 3 recombinations 0.28 eV (22%) too high. In rev-vdW-DF2, 29 differences between them of over 0.2 eV (0.87 on average) were 58% off, and 86% had the right sign. So rev-vdW-DF2 missed our pass mark (0.2 eV and 25%, with differences under 50% off and 85% right in sign). RPBE met it. Trends between faces are barely tested. No measured case had a halogen, a precursor or a large ligand, or was on Mo or a silicide.", "That check is of clean faces. Among spectators only two values were checked, water's binding among O on Ru and CO's barrier to burning among O on Rh (with 0.44 of a layer, against the measured 0.5), and the mean absolute error was 0.18 eV (20% of the mean size) in rev-vdW-DF2, 0.33 (37%) in r²SCAN+rVV10, 0.18 (21%) in optB88-vdW and 0.27 (30%) in RPBE. These are too few for a pass.", "A lower arrangement may exist. A fragment that is no step's reactant has seldom had such a start.", "Of 161 random states and tops on covered faces, a search twice as long from another seed found one lower by over 0.1 eV for 29 (18%), by 1.12 eV at most, and only a higher one for 25. It found one for 1 of the 2 that had none.", "In 14 random cases with no spin in the narrower cells, VASP's r²SCAN+rVV10 gave the saddles' heights over their two ends within 0.008 eV of this program's on average (1.0% of their mean size), and 0.04 eV at worst."], "outcome": "The top is a saddle that was converged on DFT's forces, with a negative curvature along its mode. DFT relaxations from its two sides gave the structures before and after it. Those could stop at 0.05 eV/Å, so either may be a shelf and no true minimum.", "top_above_the_reactants_eV": {"covered": {"r²SCAN+rVV10": 0.74, "optB88-vdW": 0.84, "RPBE": 0.79}, "clean": {"rev-vdW-DF2": 0.42, "r²SCAN+rVV10": 0.41, "optB88-vdW": 0.49, "RPBE": 0.29}}, "top_above_the_free_molecule_eV": {"covered": {"r²SCAN+rVV10": -0.62, "optB88-vdW": -0.33, "RPBE": 0.64, "signs": "differ, but only by RPBE's"}, "clean": {"rev-vdW-DF2": -1.27, "r²SCAN+rVV10": -1.53, "optB88-vdW": -1.23, "RPBE": -0.38}}, "top_above_the_products_eV": {"covered": {"r²SCAN+rVV10": 1.5, "optB88-vdW": 1.36, "RPBE": 1.4}, "clean": {"rev-vdW-DF2": 0.84, "r²SCAN+rVV10": 0.94, "optB88-vdW": 0.83, "RPBE": 0.79}}, "reaction_energy_eV": {"covered": {"rev-vdW-DF2": -0.67, "r²SCAN+rVV10": -0.76, "optB88-vdW": -0.52, "RPBE": -0.6, "range": "0.24 eV, 38% of their mean size (0.24 eV without RPBE)", "signs": "agree"}, "clean": {"rev-vdW-DF2": -0.42, "r²SCAN+rVV10": -0.53, "optB88-vdW": -0.34, "RPBE": -0.51}}, "rise_of_the_top_from_the_clean_face_eV": {"r²SCAN+rVV10": 0.91, "optB88-vdW": 0.9, "RPBE": 1.03, "signs": "agree"}, "rates": {"about": "By transition-state theory, at kT/h over the highest in free energy of the top and the two sides, with no tunnelling, diffusion or count of equivalent paths. Where two fragments meet, a constant is per site, and is to be multiplied by both coverages. The adsorbate's atoms vibrate harmonically on a rigid slab, with imaginary modes and those under 50 cm⁻¹ raised to that, which understates the entropy of what is loosely bound. They leave out the layer's own vibrations and the entropy of its arrangements.", "°C": [200, 300, 400], "forward": {"rev-vdW-DF2_zero_point_change_to_the_top_eV": -0.13, "rev-vdW-DF2_prefactor_over_the_top_at_300_°C_per_s": "2.1e+12", "log10_rate_constant_per_s": {"rev-vdW-DF2": [6.1, 7.2, 8.0], "r²SCAN+rVV10": [5.8, 7.0, 7.9], "optB88-vdW": [4.7, 6.1, 7.0], "RPBE": [5.2, 6.5, 7.4], "range": [1.4, 1.1, 1.0], "range_without_RPBE": [1.4, 1.1, 1.0]}}, "backward": {"rev-vdW-DF2_zero_point_change_to_the_top_eV": -0.01, "rev-vdW-DF2_prefactor_over_the_top_at_300_°C_per_s": "4.1e+12", "log10_rate_constant_per_s": {"rev-vdW-DF2": [-2.1, 0.5, 2.3], "r²SCAN+rVV10": [-3.3, -0.5, 1.5], "optB88-vdW": [-1.9, 0.7, 2.5], "RPBE": [-2.2, 0.4, 2.2], "range": [1.4, 1.2, 1.0], "range_without_RPBE": [1.4, 1.2, 1.0]}}, "from_the_gas": {"about": "Of an ideal gas that is trapped at every collision, and then either leaves or takes this step, on 15 sites a nm². It assumes a free way to where the path begins, which may be a ready hole in the layer, so the real chance may be orders of magnitude lower.", "collisions_per_site_and_s_at_10_Pa": [12000.0, 11000.0, 10000.0], "log10_chance_per_collision_if_the_way_in_is_free": {"rev-vdW-DF2": [-0.3, -0.8, -1.3], "r²SCAN+rVV10": [0.0, 0.0, -0.2], "optB88-vdW": [-0.8, -1.5, -1.9], "RPBE": [-11.1, -10.0, -9.1], "range": [11.1, 10.0, 8.9], "range_without_RPBE": [0.8, 1.5, 1.7]}}}, "in_rev-vdW-DF2": {"apart": {"HCOOH*": "O to 2 Mo", "H*": "H to 2 Mo", "COOH*": "O to 3 Mo; C to 3 Mo"}, "along_the_path": {"before": {"eV_against_the_top_on_the_structures_mesh": -0.01, "parting_C2–H3_Å": 1.27, "bonded": "O to 2 Mo; C to 2 Mo; H to 1 Mo"}, "top": {"eV_against_the_top_on_the_structures_mesh": 0.0, "parting_C2–H3_Å": 1.41, "bonded": "O to 2 Mo; C to 2 Mo; H to 1 Mo"}, "after": {"eV_against_the_top_on_the_structures_mesh": -0.57, "parting_C2–H3_Å": 2.4, "bonded": "O to 2 Mo; C to 3 Mo; H to 2 Mo"}}, "at_the_top": {"bonds_to_the_slab_Å": {"O1–Mo(s)": [2.19, 2.24], "C2–Mo(s)": [2.17, 2.62], "H3–Mo(s)": [1.83]}, "own_bonds_Å": {"O1–C2": 1.33, "C2–O4": 1.34, "O4–H5": 0.99}, "bader_charge_e": -0.69, "bader_charges_e": {"O1": -1.09, "C2": 0.95, "H3": -0.1, "O4": -1.06, "H5": 0.6}, "work_function_eV": {"the_layer_alone": 5.94, "with_it": 6.0}, "wavenumbers_cm-1": "358i 140 186 256 283 361 552 635 706 831 1051 1207 1316 1631 3464", "to_the_nearest_spectators_Å": ["H5–O(l) 2.07", "O1–O(l) 2.78", "O1–O(l) 3.06"], "structure_Å": "O1 0.00 0.00 1.59; C2 -1.32 -0.15 1.64; H3 -1.59 -1.53 1.57; O4 -1.88 0.33 2.76; H5 -2.86 0.26 2.67; Mo(s) 0.61 -1.08 -0.21; Mo(s) -0.20 1.44 -0.11; Mo(s) -2.27 -1.10 -0.07; O(l) -4.00 0.15 0.95; O(l) 1.83 -2.03 1.07; O(l) 0.14 3.02 1.12"}}, "doubts": ["The barrier to getting through the layer from the gas has no estimate here, and may be what limits this step."], "run_times": ["a search for a fragment's layers with the learned potential PET-MAD (89 atoms): 1,288 s on 16 vCPUs (AMD EPYC).", "anneals by molecular dynamics, and relaxations with a learned potential, and not DFT (76 atoms): 125 s on one shared H100.", "relaxations with a learned potential, and not DFT (76 atoms): 2 s on one shared H100.", "rev-vdW-DF2 relaxation of a slab in our DFT code, 5 runs (76 atoms): 40 to 78 s each on 16 vCPUs (AMD EPYC).", "rev-vdW-DF2 single point on a slab in our DFT code, with a search for lower electronic states, 3 runs (76 to 81 atoms): 17 to 411 s each on 16 vCPUs (AMD EPYC).", "a search for a fragment's poses with the learned potential PET-MAD (69 atoms): 295 s on 16 vCPUs (AMD EPYC).", "a search for a step's saddles with the learned potential PET-MAD, 3 runs (69 to 81 atoms): 465 to 1,481 s each on 16 vCPUs (AMD EPYC).", "a search for a fragment's poses among spectators with the learned potential PET-MAD (81 atoms): 459 s on 16 vCPUs (Intel Xeon).", "rev-vdW-DF2 search for a saddle and its ends in our DFT code, with the learned potential PET-MAD choosing the steps, 3 runs (81 atoms): 525 to 1,180 s each on 16 vCPUs (AMD EPYC, Intel Xeon).", "r²SCAN+rVV10 single point on a slab in our DFT code, with a search for lower electronic states, 2 runs (76 to 81 atoms): 117 to 243 s each on 16 vCPUs (AMD EPYC).", "optB88-vdW single point on a slab in our DFT code, with a search for lower electronic states, 2 runs (76 to 81 atoms): 35 to 82 s each on 16 vCPUs (AMD EPYC).", "RPBE single point on a slab in our DFT code, with a search for lower electronic states, 2 runs (76 to 81 atoms): 31 to 337 s each on 16 vCPUs (AMD EPYC, Intel Xeon).", "rev-vdW-DF2 force constants of an adsorbate by finite differences in our DFT code (81 atoms): 756 s on 16 vCPUs (Intel Xeon)."]}